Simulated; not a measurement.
{"formula": "BaCa6V4O17", "space_group": "R-3m", "property": "Seebeck coefficient against doping and temperature", "of": {"carriers": "electrons"}, "method": {"name": "Boltzmann equation at a constant relaxation time, on HSE06's bands with spin–orbit coupling, as our own script fitted them to its levels and r²SCAN's", "program": "The DFT code and BoltzTraP2 26.3.1", "known_error": "In our only tests with gaps over 1 eV in r²SCAN, on three oxides and TiCoSb, whose gaps reach 2.2 eV, it fell short of all 14 measured coefficients, typically by a third. Our checks add no k-points between the lines that a note describes, so a value can occasionally be off by several times what they show, above all where many bands cross near an edge, as in a supercell."}, "notes": ["Each mass is that of one parabolic band with as many electrons and the same conductivity or Seebeck coefficient.", "The values without an axis are for grains of all orientations side by side.", "While one sign of carrier conducts, the coefficient depends on how the relaxation time changes with energy, and not on its length. The second set of values has scattering in proportion to the density of states, which in doped crystals missed measurements by more, nearly always falling short, and sometimes had the wrong sign.", "Doping only moves the Fermi level in the static crystal's bands, which is crude at 10²¹ per cm³. Phonon drag and polarons are left out, and whether the crystal can be so doped or so heated isn't calculated.", "The remaining notes are on the crystal's structure and ground state.", "In our tests on thirteen oxides of pentavalent V, the gap in r²SCAN was from 13% narrower than the measured one to 30% wider, and more often wider."], "caution": "Some of these results are doubtful; see the notes after them.", "structure": {"cell": {"a": 7.245, "c": 26.159}, "sites": [["Ba", "3a", 0, 0, 0], ["Ca", "18h", 0.1528, 0.8472, 0.4373], ["V", "6c", 0, 0, 0.1353], ["V", "6c", 0, 0, 0.3173], ["O", "3b", 0, 0, 0.5], ["O", "6c", 0, 0, 0.2009], ["O", "6c", 0, 0, 0.3842], ["O", "18h", 0.1256, 0.8744, 0.7074], ["O", "18h", 0.1287, 0.8713, 0.1159]], "relaxed_in": "r²SCAN", "starting_structure": "a guess, made by putting other elements into another crystal's structure, and relaxing or resizing it with learned potentials"}, "values": {"net_doping_per_cm3": [1e+18, 1e+19, 1e+20, 1e+21], "seebeck_coefficient_microvolt_per_K": {"300 K": [-821, -622, -424, -222], "600 K": [-842, -644, -445, -244], "900 K": [-861, -663, -464, -264]}, "seebeck_coefficient_with_scattering_by_density_of_states_microvolt_per_K": {"300 K": [-823, -624, -426, -223], "600 K": [-850, -652, -453, -252], "900 K": [-893, -694, -496, -298]}, "seebeck_coefficient_by_axis_microvolt_per_K": {"a": {"300 K": [-818, -619, -420, -218], "600 K": [-840, -642, -443, -241], "900 K": [-860, -661, -463, -262]}, "c": {"300 K": [-851, -652, -453, -251], "600 K": [-859, -660, -462, -260], "900 K": [-871, -672, -474, -273]}}, "conductivity_over_relaxation_time_1e18_per_ohm_m_s": {"300 K": [0.00084, 0.0084, 0.083, 0.79], "600 K": [0.00048, 0.0048, 0.048, 0.45], "900 K": [0.00033, 0.0033, 0.033, 0.32]}, "conductivity_over_relaxation_time_by_axis_1e18_per_ohm_m_s": {"a": {"300 K": [0.0011, 0.011, 0.11, 1.1], "600 K": [0.00063, 0.0063, 0.063, 0.59], "900 K": [0.00044, 0.0044, 0.043, 0.41]}, "c": {"300 K": [0.00025, 0.0025, 0.025, 0.25], "600 K": [0.00017, 0.0017, 0.017, 0.17], "900 K": [0.00013, 0.0013, 0.013, 0.12]}}, "fermi_level_above_the_conduction_band_bottom_eV": {"300 K": [-0.21, -0.15, -0.09, -0.03], "600 K": [-0.46, -0.34, -0.22, -0.1], "900 K": [-0.71, -0.53, -0.35, -0.17]}, "conductivity_mass_in_electron_masses": {"300 K": [34, 34, 34, 36], "600 K": [59, 59, 59, 62], "900 K": [84, 84, 85, 89]}, "seebeck_mass_in_electron_masses": {"300 K": [13, 13, 13, 12], "600 K": [7.5, 7.5, 7.4, 6.9], "900 K": [5.7, 5.7, 5.7, 5.5]}, "highest_power_factor_over_relaxation_time_1e10_W_per_m_K2_s": {"300 K": 3.9, "600 K": 2.7, "900 K": 2.2}, "doping_at_that_power_factor_per_cm3": {"300 K": 1e+21, "600 K": 1e+21, "900 K": 1e+21}, "seebeck_coefficient_at_that_power_factor_microvolt_per_K": {"300 K": -222, "600 K": -244, "900 K": -264}, "gap_of_these_bands_eV": 4.08}, "ground_state": {"method": "r²SCAN", "program": "dft", "energy_above_hull_meV_per_atom": 0, "magnetic_order": "none"}, "notes_on_the_results": {"notes": ["The electrons are so heavy that they may hop rather than move in bands, which the calculation assumes.", "The bands are r²SCAN's, corrected by a fit to HSE06's own levels at 18 k-points. Near the edges the fit misses a point that is left out of it by about 1 meV, on average.", "The bands have a gap of 4.08 eV, against a gap of 2.89 eV in r²SCAN with spin–orbit coupling.", "Within 0.3 eV of their bottom, the conduction bands have minima at the zone-boundary point k = (0.5, 0, 0.5) (one valley), at the zone-boundary point k = (0.5, 0, 0.5) (one valley, 0.03 eV higher), at the zone-boundary point k = (0, 0.5, 1) (one valley, 0.07 eV higher), at Γ (one valley, 0.10 eV higher) and further off at other points. Here k is in the reciprocal axes of the conventional cell. Valleys with a barrier of under 15 meV between them count as one. Where two bands cross, the interpolation can make the crossing look like a valley.", "The sums count the calculated bands' states within 1.2 eV of the band edges, with BoltzTraP2's limit on the Fermi function's argument (fd._FD_XMAX) set to 60. For the second set, our script finds the mean squared velocity at each energy in bins of 0.005 meV, on up to eight randomly shifted k-meshes.", "BoltzTraP2 interpolated the bands from 60 k-points that symmetry leaves distinct, and misses further points near the edges by about 1 meV. The crystal's lattice planes lie up to 8.7 Å apart, so each k-point near a band edge was put on a line of 12 across the zone, at right angles to those planes. As a check, the sums were repeated with lines of half as many, and with a Fourier series that is smoother from one line to the next, each time with other random shifts. That changes the given tables of Seebeck coefficients and conductivities by 4% or less, with a coefficient's size taken as at least 86 μV/K and at most 500.", "The highest power factor is sought among the dopings of 10¹⁷ to 10²¹ per cm³ that give the coefficient the carriers' own sign, and leave the Fermi level within 0.5 eV of the gap. At 300, 600 and 900 K it is still rising at one of those limits."]}, "run_times": {"this_property": ["r²SCAN+SOC single point with band energies, 4 runs (28 atoms, 25 k-points): from 10 s (bands at 4 k-points) to 48 s (bands at 24 k-points) on 16 vCPUs, summing to 1.9 min.", "Gaussian-process model of a hybrid's correction to the bands, 3 runs: 1 s each on 4 vCPUs (AMD EPYC), summing to 3 s.", "HSE06+SOC single point with band energies, 3 runs (28 atoms, 16 k-points, light settings): from 2.6 min (bands at 4 k-points) to 6.2 min (bands at 5 k-points) on 32 vCPUs (Intel Xeon), summing to 13 min.", "r²SCAN+SOC single point with band energies (28 atoms, 25 k-points, bands at 50 k-points): 64 s on 16 vCPUs (Intel Xeon).", "BoltzTraP2, band interpolation and Boltzmann transport, 3 runs (28 atoms, 13 bands): from 12 s (60 irreducible k-points) to 18 s (32 irreducible k-points) on 4 vCPUs (AMD EPYC), summing to 45 s.", "BoltzTraP2, band interpolation and search for valleys (28 atoms, 13 bands, 16 irreducible k-points): 2 s on 4 vCPUs (AMD EPYC).", "Together these used 7.5 vCPU-hours."]}}